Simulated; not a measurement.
{"material": "amorphous Ta₄₃Hf₃₂Y₂₅ oxide", "family": "amorphous high-κ oxides", "design": {"base": "Ta", "second": "Hf", "second_percent": 32, "third": "Y", "third_percent": 25, "fourth": null, "fourth_percent": 0, "nitrogen": 0}, "nominal_atomic_percent": {"Hf": 10.36, "O": 67.64, "Ta": 13.92, "Y": 8.09}, "method": "One cell of this glass, which learned potentials quenched from the melt and DFT then relaxed. One cell's values scatter about the glass's. Springs kept the hot anions from pairing. So fast a quench leaves more disorder than a real glass has, and the composition may really crystallise or unmix. VASP then calculated the cells in r²SCAN+rVV10 at one k-point, without spin. A cell counts as relaxed if no force is over 0.15 eV/Å. A learned potential proposes how the ions follow a strain or a field, and directions in which it slides are pinned. That can leave one cell's modulus a fifth too high. The moduli are Voigt's averages, an upper bound. Neighbours are counted within 1.32 times the cation's usual distance to its three nearest anions, and their means are over the cations. The mean bond length averages each kind of bond's median. The formation energy is from the elements' crystals and molecules, whose runs had their own cutoff and k-meshes, with no correction. The electrons' responses are plain r²SCAN's. The spectrum is of independent electrons on a finer mesh, with the empty bands raised by HSE06's shift. Tauc's line is fitted where α is 30,000 to 200,000 per cm, and no gap is given where it ends well below the cells' lowest transitions. The index is at 633 nm, from ε∞ in a finite field, with that spectrum's dispersion.", "check_against_measurements": {"summary": "Against measurements on dense films and bulk glasses of oxides and oxynitrides, this method's mean error, and its root-mean-square error in a change, were: density 1% low and 5% (45 cases); Young's modulus 18% low and 21% (29 cases); index 1% high and 3% (34 cases); dielectric constant κ 3% low and 37% (76 cases); Tauc gap 13% low and 23% (31 cases, and 1 with no value). Over amorphous materials of all sorts, they were 1% high and 2% for 50 bond lengths, and 1% high and 13% for 53 coordination numbers. No formation energy or thermal conductivity was compared.", "properties": {"density": {"bar": "met", "least_change_taken_as_resolved": "12%"}, "Young's modulus": {"bar": "missed, with an error in a change of 21% (23% among films), against a bar of 11% and 64% for predicting no change", "least_change_taken_as_resolved": "26%"}, "refractive index": {"bar": "missed, with an error in a change of 4.1% among films, against a bar of 3.5% and 19% for predicting no change", "least_change_taken_as_resolved": "7%"}, "dielectric constant κ": {"bar": "missed, with an error in a change of 37% (45% among films), against a bar of 15% and 90% for predicting no change", "least_change_taken_as_resolved": "57%"}, "Tauc gap": {"bar": "missed, with an error in a change of 23%, against a bar of 9% and 39% for predicting no change", "least_change_taken_as_resolved": "26%"}, "mean bond length": {"bar": "missed, with an error in a change of 2.7% among films, against a bar of 2% and 22% for predicting no change", "least_change_taken_as_resolved": "4%"}, "mean coordination number": {"bar": "missed, with an error in a change of 13% (15% among films), against a bar of 10% and 69% for predicting no change", "least_change_taken_as_resolved": "17%"}}}, "atoms_in_the_cell": {"Hf": 10, "O": 67, "Ta": 14, "Y": 8}, "density_g_per_cm3": 7.93, "youngs_modulus_gpa": 129.024, "mean_coordination": 6.219, "mean_bond_length_angstrom": 2.101, "formation_energy_ev_per_atom": -3.464, "static_dielectric_constant": 21.215, "refractive_index": 2.105, "tauc_gap_ev": 4.919, "bulk_modulus_gpa": 113.645, "shear_modulus_gpa": 49.216, "electronic_dielectric_constant": 4.276, "hse06_gap_between_levels_at_gamma_ev": 4.825, "failures": [], "structure_from_the_learned_potential": {"cubic_cell_side_angstrom": 10.883, "positions_angstrom": {"Hf": [[6.764, 2.618, 5.603], [4.446, 3.67, 2.76], [3.039, 10.348, 6.803], [9.863, 4.791, 5.504], [7.941, 7.721, 3.891], [1.258, 9.364, 3.684], [2.32, 6.095, 0.944], [7.781, 4.62, 3.215], [6.72, 0.264, 2.693], [1.136, 1.954, 4.403]], "O": [[9.955, 5.085, 3.28], [0.015, 5.885, 0.757], [6.597, 8.819, 9.203], [0.778, 3.82, 5.073], [1.336, 1.147, 10.767], [3.89, 4.5, 4.568], [8.131, 1.936, 10.619], [6.166, 3.61, 3.882], [6.228, 4.605, 6.391], [0.304, 6.454, 5.659], [0.134, 9.088, 5.436], [2.311, 8.442, 7.182], [0.103, 2.428, 2.613], [2.003, 4.796, 10.288], [0.285, 0.188, 3.76], [7.931, 10.176, 7.703], [1.081, 3.005, 8.45], [10.44, 1.458, 5.97], [5.422, 8.215, 0.874], [8.078, 7.383, 7.845], [3.977, 0.124, 0.217], [4.064, 0.374, 8.182], [0.024, 9.689, 0.888], [2.085, 1.187, 6.144], [9.254, 7.706, 10.683], [4.059, 5.702, 2.149], [9.413, 4.817, 7.396], [7.119, 0.867, 4.739], [2.281, 10.324, 2.102], [6.163, 0.595, 9.38], [3.279, 2.8, 1.034], [1.459, 10.733, 8.241], [4.673, 10.605, 3.099], [8.656, 4.544, 9.834], [6.576, 10.485, 0.826], [4.018, 6.274, 10.647], [2.8, 9.747, 4.81], [0.938, 6.552, 8.303], [3.817, 8.901, 9.607], [9.618, 8.116, 2.774], [5.099, 9.54, 6.396], [6.749, 9.203, 3.305], [0.053, 3.267, 0.088], [8.719, 0.441, 2.64], [10.285, 8.794, 8.2], [6.677, 5.862, 10.39], [1.364, 7.476, 2.668], [3.579, 7.025, 4.866], [6.098, 4.291, 1.42], [8.078, 8.89, 5.576], [8.3, 5.957, 4.809], [8.664, 3.759, 1.585], [8.856, 10.376, 10.14], [6.968, 6.434, 2.537], [4.972, 2.229, 6.529], [2.936, 2.068, 3.416], [9.902, 1.295, 8.584], [8.535, 3.381, 4.829], [1.576, 7.781, 0.082], [6.133, 3.417, 9.415], [6.152, 7.339, 5.276], [7.365, 2.091, 7.55], [5.37, 1.836, 2.172], [3.563, 2.703, 9.175], [1.682, 4.646, 2.332], [3.423, 5.406, 7.099], [5.442, 6.957, 7.577]], "Ta": [[0.618, 1.416, 7.576], [2.141, 2.838, 10.4], [8.057, 0.862, 8.841], [5.415, 9.722, 10.45], [10.638, 7.854, 1.179], [0.523, 7.871, 6.954], [6.631, 8.478, 6.902], [8.674, 8.732, 9.21], [10.732, 4.136, 1.837], [5.588, 6.345, 0.921], [5.082, 1.937, 8.349], [7.369, 3.695, 10.846], [4.727, 5.757, 5.889], [3.624, 0.813, 2.013]], "Y": [[2.036, 9.95, 10.499], [7.273, 5.356, 8.178], [3.238, 6.901, 8.695], [10.759, 4.835, 9.225], [10.004, 0.944, 0.955], [4.739, 8.771, 4.253], [1.936, 5.675, 4.3], [9.21, 10.821, 4.871]]}}, "structure_relaxed_by_dft": {"cubic_cell_side_angstrom": 10.851, "positions_angstrom": {"Hf": [[6.73, 2.598, 5.579], [4.412, 3.66, 2.758], [3.043, 10.304, 6.76], [9.84, 4.764, 5.495], [7.943, 7.7, 3.88], [1.245, 9.326, 3.654], [2.313, 6.092, 0.966], [7.757, 4.604, 3.23], [6.7, 0.271, 2.685], [1.134, 1.948, 4.383]], "O": [[9.927, 5.076, 3.283], [0.012, 5.868, 0.762], [6.575, 8.764, 9.185], [0.785, 3.812, 5.054], [1.348, 1.152, 10.735], [3.877, 4.477, 4.564], [8.098, 1.941, 10.578], [6.138, 3.593, 3.869], [6.217, 4.57, 6.371], [0.293, 6.436, 5.649], [0.139, 9.082, 5.436], [2.318, 8.402, 7.151], [0.114, 2.422, 2.599], [1.997, 4.799, 10.26], [0.291, 0.191, 3.741], [7.903, 10.129, 7.689], [1.094, 3.007, 8.425], [10.414, 1.48, 5.935], [5.368, 8.211, 0.907], [8.062, 7.358, 7.802], [3.971, 0.138, 0.199], [4.029, 0.363, 8.175], [0.015, 9.676, 0.876], [2.085, 1.178, 6.113], [9.19, 7.679, 10.69], [4.05, 5.709, 2.185], [9.377, 4.778, 7.387], [7.091, 0.847, 4.723], [2.276, 10.278, 2.08], [6.138, 0.571, 9.349], [3.272, 2.795, 1.034], [1.447, 10.681, 8.198], [4.656, 10.577, 3.082], [8.632, 4.566, 9.831], [6.575, 10.446, 0.819], [4.002, 6.254, 10.638], [2.791, 9.697, 4.772], [0.928, 6.532, 8.286], [3.801, 8.858, 9.583], [9.649, 8.129, 2.813], [5.081, 9.521, 6.357], [6.75, 9.181, 3.294], [0.06, 3.256, 0.077], [8.7, 0.462, 2.627], [10.255, 8.766, 8.209], [6.648, 5.85, 10.367], [1.393, 7.444, 2.649], [3.573, 7.001, 4.88], [6.06, 4.287, 1.418], [8.07, 8.873, 5.554], [8.279, 5.936, 4.811], [8.636, 3.752, 1.585], [8.834, 10.351, 10.111], [6.958, 6.423, 2.537], [4.929, 2.191, 6.473], [2.934, 2.067, 3.408], [9.877, 1.301, 8.544], [8.507, 3.361, 4.81], [1.546, 7.762, 0.079], [6.112, 3.399, 9.38], [6.149, 7.313, 5.253], [7.319, 2.074, 7.52], [5.363, 1.832, 2.15], [3.576, 2.709, 9.142], [1.683, 4.63, 2.328], [3.406, 5.355, 7.1], [5.422, 6.929, 7.543]], "Ta": [[0.635, 1.418, 7.54], [2.14, 2.848, 10.35], [8.039, 0.863, 8.834], [5.393, 9.705, 10.42], [10.606, 7.839, 1.167], [0.516, 7.862, 6.941], [6.621, 8.462, 6.868], [8.625, 8.695, 9.193], [10.686, 4.128, 1.824], [5.569, 6.339, 0.946], [5.077, 1.918, 8.301], [7.328, 3.708, 10.822], [4.715, 5.734, 5.893], [3.605, 0.817, 1.992]], "Y": [[2.025, 9.924, 10.441], [7.262, 5.332, 8.15], [3.207, 6.858, 8.684], [10.72, 4.827, 9.207], [9.978, 0.95, 0.939], [4.73, 8.724, 4.197], [1.936, 5.658, 4.297], [9.185, 10.798, 4.844]]}}, "run_times": ["melt and quench on the learned potential PET-MAD-S 1.6 (with VASP's single points, to correct its pressure), 6 runs (99 to 102 atoms): 6,989 to 10,117 s each on 4 vCPUs (AMD EPYC).", "r²SCAN+rVV10 relaxation in VASP, 6 runs (99 to 102 atoms): 464 to 1,218 s each on 16 vCPUs (AMD EPYC).", "r²SCAN response to a field in VASP, 4 runs (99 to 102 atoms): 981 to 2,486 s each on 16 vCPUs (AMD EPYC, Intel Xeon).", "r²SCAN+rVV10 force constants in VASP, 4 runs (99 to 102 atoms): 597 to 1,178 s each on 16 vCPUs (AMD EPYC, Intel Xeon).", "r²SCAN+rVV10 elastic constants in VASP, 6 runs (99 to 102 atoms): 809 to 1,599 s each on 16 vCPUs (AMD EPYC, Intel Xeon).", "HSE06 levels in VASP, 4 runs (99 to 102 atoms): 233 to 388 s each on 16 vCPUs (AMD EPYC, Intel Xeon).", "r²SCAN optical spectrum in VASP, 4 runs (99 to 102 atoms): 567 to 1,262 s each on 16 vCPUs (AMD EPYC, Intel Xeon)."]}